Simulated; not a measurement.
{"formula": "Au8Al2Bi", "space_group": "C2/m", "property": "optical response and colour of a metal", "method": {"name": "r²SCAN", "program": "dft", "known_error": "In our tests on 21 metals, its reflectance near 633 nm missed the measured one by 4 percentage points in the median, but by 19 to 28 in copper, TiN and AuAl₂, and in an earlier test by 38 in VN."}, "notes": ["The spectrum is that of independent particles, without local fields or spin–orbit coupling. The free electrons' damping isn't calculated, but taken as 0.1 eV. The transitions between bands are smeared by 0.1 eV, and their lifetimes, which would smooth peaks and dips, are left out.", "A reflectance is a flat surface's at normal incidence, and the colour is that of its mirror reflection in daylight. They and ε are means over polarisations. The film is free-standing and has that mean ε, and the sunlight is AM1.5G. The sphere is far smaller than the wavelength, and a value for a range is a mean over photon energy.", "r²SCAN puts the filled d bands of Au too high, so any transitions from them begin too low, in a true metal by some tenths of an eV.", "The lowest plasmon is taken as the first energy at which ε₁ rises through zero with an ε₂ under 2, or under 5 if that zero is sharp."], "structure": {"cell": {"a": 16.79, "b": 3.769, "c": 6.734, "beta": 107.44}, "sites": [["Au", "4i", 0.0987, 0, 0.455], ["Au", "4i", 0.18, 0, 0.9393], ["Au", "4i", 0.3229, 0, 0.7347], ["Au", "4i", 0.4468, 0, 0.286], ["Al", "4i", 0.2923, 0, 0.3297], ["Bi", "2a", 0, 0, 0]], "relaxed_in": "r²SCAN", "starting_structure": "a calculated one from the Alexandria database"}, "values": {"unscreened_plasma_energy_of_free_electrons_eV": 5.38, "least_unscreened_plasma_energy_over_polarisations_eV": 5.13, "polarisation_of_plasmon_and_onset": "none, as they are those of the mean ε", "lowest_plasmon_eV": null, "interband_onset_eV": null, "reflectance_percent": {"450 nm": 71, "550 nm": 72, "633 nm": 74, "650 nm": 74}, "permittivity_at_633_nm": {"ε1": -19, "ε2": 23}, "interband_ε2": {"0.5 eV": 112, "0.75 eV": 89, "1 eV": 65, "1.25 eV": 47, "1.5 eV": 35, "2 eV": 21, "3 eV": 8.5, "5 eV": 4.8}, "plasmonic_quality_−ε1/ε2_at_633_nm": 0.85, "colour_CIELAB": {"L*": 88, "a*": 0, "b*": 1, "C*": 1}, "sunlight_absorbed_by_an_opaque_piece_percent": 26, "daylight_through_a_10_nm_film_percent": 19, "width_of_hyperbolic_range_eV": 0.0, "absorption_of_a_small_sphere_in_water_um2_per_um3": {"400 to 700 nm": 13, "700 to 1350 nm": 2.7}, "mean_interband_ε2_from_800_to_2500_nm": 67}, "ground_state": {"method": "r²SCAN", "program": "dft", "energy_above_hull_meV_per_atom": 52, "magnetic_order": "none"}, "notes_on_the_results": {"notes": ["The free electrons' plasma energy is 5.38 eV (5.7 at 33° from c, 5.3 along b and 5.1 at 51° from a). The mean ε₁ first rises through zero at 10.62 eV, but with an ε₂ of 2.1 that is too damped to count as a plasmon. With such a loss a zero counts only if its width is under a fifth of its energy, and this one's width is 9.88 eV. The mean ε has no plasmon up to 21 eV.", "The mean ε₂ of the transitions between bands is already over 1 at 0.3 eV, the lowest energy that is looked at, so no onset is given.", "At 633 nm, depending on the polarisation, the reflectance runs from 69 to 78%, a contrast of 9 points.", "The absorption of a small sphere of it in water has no strong, clear peak between 0.5 and 5 eV, but rises to 95 μm² per μm³ by 5 eV. The sphere's plasmon needs ε₁ near −3.5 and a small ε₂."]}, "run_times": {"this_property": ["r²SCAN single point with independent-particle optics (11 atoms, 336 k-points, 148 bands, k·p interpolation between the k-points): 49 s on 16 vCPUs (AMD EPYC)."]}}